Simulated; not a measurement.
{"formula": "BaY2Mo4O16", "space_group": "C2/c", "property": "band gap", "method": {"name": "HSE06, without phonons or spin–orbit coupling, but for the values that name the coupling", "program": "dft"}, "values": {"band_gap_eV": 4.75, "gap_type": "direct", "valence_top_at": "Γ", "conduction_bottom_at": "Γ", "least_direct_gap_eV": 4.75, "band_gap_with_spin_orbit_eV": 4.75}, "structure": {"cell": {"a": 5.221, "b": 12.543, "c": 19.461, "beta": 91.94}, "sites": [["Ba", "4e", 0, 0.0325, 0.25], ["Y", "8f", 0.0026, 0.148, 0.4682], ["Mo", "8f", 0.0017, 0.2573, 0.8528], ["Mo", "8f", 0.013, 0.441, 0.0907], ["O", "8f", 0.1221, 0.4168, 0.3319], ["O", "8f", 0.1311, 0.1361, 0.828], ["O", "8f", 0.1601, 0.3301, 0.0439], ["O", "8f", 0.1718, 0.2387, 0.567], ["O", "8f", 0.2077, 0.3028, 0.7109], ["O", "8f", 0.229, 0.4514, 0.6024], ["O", "8f", 0.238, 0.1508, 0.1323], ["O", "8f", 0.2435, 0.0175, 0.535]], "relaxed_in": "r²SCAN", "starting_structure": "a calculated one from the Materials Project"}, "ground_state": {"method": "r²SCAN", "program": "dft", "energy_above_hull_meV_per_atom": 0, "band_gap_eV": 3.67, "magnetic_order": "none"}, "notes_on_the_results": {"notes": ["Spin–orbit coupling doesn't change the gap in r²SCAN on this structure, and so is taken not to change HSE06's."], "on_the_method": {"known_error": "In our tests on 35 oxides of early transition metals to which it gave over 4 eV, HSE06's gap was always wider than the measured one, mostly an edge of absorption, by 1.0 eV on average."}}, "run_times": {"this_property": ["HSE06 single point with band energies (46 atoms, 12 k-points, bands at 5 k-points): 68 s on 16 vCPUs (Intel Xeon).", "r²SCAN+SOC single point with band energies (46 atoms, 24 k-points, with a search for the band edges over many further k-points): 1.7 min on 16 vCPUs (Intel Xeon).", "Together these used 45 vCPU-minutes.", "Of these, the runs added for a study of the band edges with spin–orbit coupling (methods run: r²SCAN+SOC) used 27 vCPU-minutes.", "A calculation may also rest on runs that weren't added for it."]}}